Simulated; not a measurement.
{"series": "Wet etching by HF, with 4 further water molecules: M(OH)₂(H₂O)–PH₂", "what_changes": "the element M", "about": "These values are gathered from the members' own records, and the series may have further members that aren't given here. A pair of members is compared in the methods that have both. The methods disagree on it if two put it in opposite orders, each by more than any stated margin, and it's otherwise too close to tell if one is within that margin. Signs are counted likewise. A percentage is null where the mean size is within the margin. Agreement between methods doesn't show that they're right.", "quantities": [{"quantity": "the free-energy barrier at 25 °C, in kJ/mol, as the largest rise from the separate reactants, their complex or an intermediate", "methods_and_checks": ["Each cluster is a free molecule, whose name gives the bond that breaks after a dash, or as atoms 1 and 2 of its SMILES, and one step's rate isn't a film's etch rate. The functionals' values are def2-TZVPD single points by PySCF 2.15.1, in SMD water unless another continuum is named, on B3LYP-D4's structures, which a learned potential proposed, and with B3LYP-D4's vibrations. Any CCSD(T) is Psi4 1.11's DLPNO, with MP2's correction to the basis limit and ωB97M-V's solvation. The separate reactants are the cluster alone, and the etchant with its waters, each at 1 mol/L but for water, which is pure. Every method's barrier is along the path whose top is the lowest found by ωB97M-V, though it may start from a minimum beside that path, and every method's highest free energy is on that same path, which needn't be the lowest by the other methods. These calculations missed their check against measurements. ωB97M-V's barriers are 13 kJ/mol (17%) off on average for molecules in water, and order 49 of 53 clearly different pairs rightly, but its differences are about as far off as the measured ones are large. Against films' etch rates it's 27 kJ/mol (30%) off for Si, Ge and their compounds, and 44 (54%) too low for metals' oxides. It orders only 24 of 35 clear pairs of films rightly, and wrongly makes nitride faster than silica in dilute HF, and Ge slower than Si in H₂O₂.", "A metal starts with at most four neighbours here, fewer than it has in many solids, and so may react far more easily than its film. Its levels include its uptake of water, which is taken to be fast, so they aren't like for like with a nonmetal's. It can take up only the case's own few waters, which it shares with any second metal, so it may still have too few."], "members": [{"member": "Ga(OH)₂(H₂O)–PH₂", "note": "Binding first.", "ωB97M-V": 73.3, "r²SCAN-D4": 63.3, "LC-ωPBE-D3(BJ)": 56.8, "ωB97M-V in C-PCM": 80.2}, {"member": "In(OH)₂(H₂O)–PH₂", "note": "Binding first.", "ωB97M-V": 83.2, "PBE0-D3(BJ)": 75.5, "r²SCAN-D4": 71.1, "LC-ωPBE-D3(BJ)": 65.6, "ωB97M-V in C-PCM": 94.8}]}, {"quantity": "the path's highest free energy above the separate reactants at 25 °C, in kJ/mol", "methods_and_checks": ["Each cluster is a free molecule, whose name gives the bond that breaks after a dash, or as atoms 1 and 2 of its SMILES, and one step's rate isn't a film's etch rate. The functionals' values are def2-TZVPD single points by PySCF 2.15.1, in SMD water unless another continuum is named, on B3LYP-D4's structures, which a learned potential proposed, and with B3LYP-D4's vibrations. Any CCSD(T) is Psi4 1.11's DLPNO, with MP2's correction to the basis limit and ωB97M-V's solvation. The separate reactants are the cluster alone, and the etchant with its waters, each at 1 mol/L but for water, which is pure. Every method's barrier is along the path whose top is the lowest found by ωB97M-V, though it may start from a minimum beside that path, and every method's highest free energy is on that same path, which needn't be the lowest by the other methods. These calculations missed their check against measurements. ωB97M-V's barriers are 13 kJ/mol (17%) off on average for molecules in water, and order 49 of 53 clearly different pairs rightly, but its differences are about as far off as the measured ones are large. Against films' etch rates it's 27 kJ/mol (30%) off for Si, Ge and their compounds, and 44 (54%) too low for metals' oxides. It orders only 24 of 35 clear pairs of films rightly, and wrongly makes nitride faster than silica in dilute HF, and Ge slower than Si in H₂O₂.", "A metal starts with at most four neighbours here, fewer than it has in many solids, and so may react far more easily than its film. Its levels include its uptake of water, which is taken to be fast, so they aren't like for like with a nonmetal's. It can take up only the case's own few waters, which it shares with any second metal, so it may still have too few."], "members": [{"member": "Ga(OH)₂(H₂O)–PH₂", "ωB97M-V": 42.3, "r²SCAN-D4": 24.3, "LC-ωPBE-D3(BJ)": 28.3, "ωB97M-V in C-PCM": 40.9}, {"member": "In(OH)₂(H₂O)–PH₂", "ωB97M-V": 44.4, "PBE0-D3(BJ)": 40.3, "r²SCAN-D4": 25.8, "LC-ωPBE-D3(BJ)": 31.4, "ωB97M-V in C-PCM": 41.7}]}, {"quantity": "the free energy of the whole reaction with the neutral reagent, between separate molecules with no explicit water at 25 °C, in kJ/mol", "methods_and_checks": ["Each cluster is a free molecule, whose name gives the bond that breaks after a dash, or as atoms 1 and 2 of its SMILES, and one step's rate isn't a film's etch rate. The functionals' values are def2-TZVPD single points by PySCF 2.15.1, in SMD water unless another continuum is named, on B3LYP-D4's structures, which a learned potential proposed, and with B3LYP-D4's vibrations. Any CCSD(T) is Psi4 1.11's DLPNO, with MP2's correction to the basis limit and ωB97M-V's solvation. The separate reactants are the cluster alone, and the etchant with its waters, each at 1 mol/L but for water, which is pure.", "Against eight measured equilibria, ωB97M-V's net reactions are 28 kJ/mol (109%) too favourable for the four in which HF replaces a borate's OH, and 6 (47%) off on average for the rest.", "Against the NBS tables (Wagman et al., J. Phys. Chem. Ref. Data 11, Suppl. 2, 1982), ωB97M-V in SMD hydrates a lone HF 14 kJ/mol (43%) too weakly, and a water 4 kJ/mol (16%) too strongly, which by itself makes the side with HF too high."], "members": [{"member": "Ga(OH)₂(H₂O)–PH₂", "ωB97M-V": -60.4, "PBE0-D3(BJ)": -49.2, "r²SCAN-D4": -60.1, "LC-ωPBE-D3(BJ)": -59.2, "CCSD(T)": -55.8, "ωB97M-V in C-PCM": -59.9}, {"member": "In(OH)₂(H₂O)–PH₂", "ωB97M-V": -19.4, "PBE0-D3(BJ)": -7.4, "r²SCAN-D4": -18.3, "LC-ωPBE-D3(BJ)": -23.5, "CCSD(T)": -17.1, "ωB97M-V in C-PCM": -15.3}], "agreement": {"margin": 4.0, "all methods": {"on_each_member's_sign": {"agree": 2, "disagree": 0}, "on_each_pair's_order": {"agree": 1, "disagree": 0}}, "PBE0-D3(BJ) against ωB97M-V": {"on_each_member's_sign": {"agree": 2, "disagree": 0}, "on_each_pair's_order": {"agree": 1, "disagree": 0}, "mean_difference": 11.6, "mean_absolute_difference_as_percent_of_the_mean_size": 29.1, "mean_absolute_difference_in_changes_between_members_as_percent_of_their_mean_size": 2.0}, "r²SCAN-D4 against ωB97M-V": {"on_each_member's_sign": {"agree": 2, "disagree": 0}, "on_each_pair's_order": {"agree": 1, "disagree": 0}, "mean_difference": 0.7, "mean_absolute_difference_as_percent_of_the_mean_size": 1.8, "mean_absolute_difference_in_changes_between_members_as_percent_of_their_mean_size": 2.0}, "LC-ωPBE-D3(BJ) against ωB97M-V": {"on_each_member's_sign": {"agree": 2, "disagree": 0}, "on_each_pair's_order": {"agree": 1, "disagree": 0}, "mean_difference": -1.45, "mean_absolute_difference_as_percent_of_the_mean_size": 6.6, "mean_absolute_difference_in_changes_between_members_as_percent_of_their_mean_size": 12.9}, "CCSD(T) against ωB97M-V": {"on_each_member's_sign": {"agree": 2, "disagree": 0}, "on_each_pair's_order": {"agree": 1, "disagree": 0}, "mean_difference": 3.45, "mean_absolute_difference_as_percent_of_the_mean_size": 8.6, "mean_absolute_difference_in_changes_between_members_as_percent_of_their_mean_size": 5.6}, "ωB97M-V in C-PCM against ωB97M-V": {"on_each_member's_sign": {"agree": 2, "disagree": 0}, "on_each_pair's_order": {"agree": 1, "disagree": 0}, "mean_difference": 2.3, "mean_absolute_difference_as_percent_of_the_mean_size": 5.8, "mean_absolute_difference_in_changes_between_members_as_percent_of_their_mean_size": 8.8}}}]}